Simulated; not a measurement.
{"formula": "BaLaGa3O7", "space_group": "Cmm2", "property": "elastic stiffness", "method": {"name": "r²SCAN, from the stresses under strains of about 1% with the atoms relaxed, at 0 K", "program": "dft", "known_error": "In our tests of r²SCAN on semiconductors and insulators without moments, the bulk modulus was typically 6% from the measured one (167 crystals), and the shear modulus 4%, mostly too high (57)."}, "notes": ["The constants are the independent ones, in Voigt's notation, with x along a and y in the plane of a and b.", "The first three moduli are a polycrystal's, as Hill's means of Reuss's and Voigt's bounds, and they give the sound speeds and the Debye temperature. The hydrostatic bulk modulus is a single crystal's, in the limit of zero pressure. The minimum conductivity is Cahill's estimate of what vibrations alone would carry in the same solid fully disordered, at high temperature, and isn't the crystal's.", "An elastically stable crystal can still have unstable vibrations.", "The remaining notes are on the crystal's structure and ground state.", "The gap in r²SCAN is typically 20 to 30% too narrow, by our tests."], "values": {"bulk_modulus_GPa": 105, "shear_modulus_GPa": 44.5, "young_modulus_GPa": 117, "poisson_ratio": 0.31, "elastically_stable": true, "elastic_constants_GPa": {"C11": 202, "C12": 73.4, "C13": 75.9, "C22": 169, "C23": 61.3, "C33": 163, "C44": 30.3, "C55": 45.8, "C66": 44.1}, "density_g_per_cm3": 5.49, "hydrostatic_bulk_modulus_GPa": 104, "bulk_modulus_bounds_GPa": [104, 106], "shear_modulus_bounds_GPa": [43.5, 45.6], "universal_anisotropy_index": 0.26, "bulk_over_shear_modulus": 2.36, "young_moduli_along_x_y_z_GPa": [153, 133, 126], "linear_compressibilities_along_x_y_z_per_TPa": [2.23, 3.6, 3.75], "longitudinal_sound_speed_km_per_s": 5.48, "transverse_sound_speed_km_per_s": 2.85, "mean_sound_speed_km_per_s": 3.19, "debye_temperature_K": 384, "minimum_lattice_thermal_conductivity_W_per_m_K": 1.0}, "structure": {"cell": {"a": 11.473, "b": 11.628, "c": 5.42}, "sites": [["Ba", "4e", 0, 0.1625, 0], ["La", "4d", 0.3384, 0, 0.0168], ["Ga", "4c", 0.25, 0.25, 0.498], ["Ga", "4d", 0.1488, 0, 0.4743], ["Ga", "4e", 0, 0.3609, 0.5368], ["O", "2a", 0, 0, 0.3565], ["O", "2b", 0, 0.5, 0.7061], ["O", "4d", 0.1596, 0, 0.8051], ["O", "4e", 0, 0.3748, 0.2037], ["O", "8f", 0.1274, 0.2955, 0.6927], ["O", "8f", 0.2166, 0.123, 0.3021]], "relaxed_in": "r²SCAN", "starting_structure": "a calculated one from the Alexandria database"}, "ground_state": {"method": "r²SCAN", "program": "dft", "energy_above_hull_meV_per_atom": 0, "magnetic_order": "none"}, "run_times": {"this_property": ["r²SCAN relaxation in a fixed cell for the elastic constants, 5 runs (24 atoms, 48 k-points): from 46 s (2 steps) to 2.2 min (5 steps) on 4 vCPUs, summing to 8.5 min.", "r²SCAN relaxation in a fixed cell for the elastic constants, 2 runs (24 atoms, 48 k-points): 23 s (6 steps) and 29 s (5 steps) on 16 vCPUs (AMD EPYC).", "Together these used 48 vCPU-minutes."]}}